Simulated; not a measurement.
{"title": "HF turning OH into H₂O, with a second HF as the proton's relay, on hydroxylated MgO(111), with 13.1 bridging OH per nm²", "sort": "an anion's removal by an acid", "process": "chemical etching, by neutral molecules or atoms in a vacuum, with no ions, light or solvent", "equation": "*Mg + *OH + HF(g) + HF(g) → *Mg–F + HF(g) + H₂O(g)", "notation": "A star marks an atom that is bound to the rest of the solid, a dot a dangling bond, and (g) one molecule or atom in the gas.", "surface": "hydroxylated MgO(111), with 13.1 bridging OH per nm².", "molecules": ["HF, hydrogen fluoride"], "series": [{"series": "A molecule parts over two of the surface's atoms (the etchant: HF; the surface: hydroxylated MgO(111), with 13.1 bridging OH per nm²; the atoms to which its halves are drawn: Mg and OH)", "what_changes": "the proton's relay", "here": "HF"}, {"series": "A molecule parts over two of the surface's atoms (the etchant: HF; the proton's relay: HF; the atoms to which its halves are drawn: a cation and OH)", "what_changes": "the surface and its site", "here": "hydroxylated MgO(111), with 13.1 bridging OH per nm²; Mg and OH"}], "method": {"slab": "The slab was cut from the bulk crystal, with 3 layers of Mg, of which the lowest is held. Both its outer planes are of OH. For this record DFT relaxed all but the 36 held atoms of the slab's 108 (Mg₃₆H₂₄O₄₈), in a periodic cell of 10.28 by 10.28 Å at 120° (0.91 nm²) that is 27.5 Å high. The cell's sides and the held atoms' places were set beforehand, with our DFT code, another plane-wave PAW code.", "dft": "Plane-wave PAW DFT in VASP 6.6.1, with a cutoff of 500 eV, the Γ point alone, Gaussian smearing of 0.01 eV and a dipole correction. Each gas is one molecule in a box, at the same cutoff. The PAW datasets are VASP's F_GW_new, H_GW, Mg and O_GW_new, whose projectors are applied in real space on slabs. Structures were converged on r²SCAN+rVV10's own forces, to 0.03 eV/Å unless a doubt says otherwise, by our optimiser, in which a learned potential only chooses the next point. Each energy is then a single point from a fresh start, with its total moment held at a whole number. Where a closed shell on a slab had orbitals that polarise easily, or a narrow gap, a start with opposed moments was tried too, and a triplet if that won, if the gap was narrow or, in r²SCAN+rVV10, if one atom had filled and empty levels close together. A molecule with a small gap was tried at other total moments. Other methods began from r²SCAN+rVV10's moments, and on a slab kept an open shell's total. The lowest state is given, and that search can miss a lower one. The values in HSE06-D3(BJ), rev-vdW-DF2 and RPBE are such single points on r²SCAN+rVV10's structures, and not those methods' own minima or saddles. RPBE has no dispersion term, so can put a state that dispersion binds, as it does a large adsorbed molecule, far too high. Short launches in RPBE start each run, seed its spins, and print the charges of r²SCAN+rVV10's orbitals, which they then hold still. Their energies and forces, of which VASP can warn, aren't used. HSE06's exact exchange is on VASP's coarser grid (PRECFOCK = Fast), which by an estimate puts about 1% of such cases off by 0.02 to 0.05 eV, or over 10% of a small value.", "search": "Paths were searched with the potential PET-MAD (PET-MAD-S 1.6, learned from r²SCAN without spin), with D3(BJ) added. From 6 choices of reacting atoms it relaxed 294 poses with the bonds half made, tried to climb from 15 of them to saddles, and drove the bonds from 30 other starts, and found 9 paths, repeats included. The choices were of these sorts: over two bonded atoms; over two atoms that aren't bonded. 4 of the lowest paths were then tried in DFT. The record gives one that runs downhill from the gas if there is one, and otherwise the lowest, preferring those without side reactions. A lower path, or another reaction altogether, may exist. Any barrier between the gas and the path's start wasn't searched for in DFT. Beside those counts, a second search from 29 new starts, with another learned potential, offered DFT no further path. The lowest product was also sought by a second search, from new starts."}, "known_errors": ["This sort of step hasn't been checked against measurements. Where 17 saddles from the same search were set against experiments, mostly for small molecules on silicon and metals, r²SCAN+rVV10's energy from the gas was off by 0.38 eV on average (70% of their mean size), and too low in 16. These checks, and any counts of repeated searches, are from calculations in our DFT code, another code. The quickest 26 of 28 steps that were searched afresh in both codes had the same sort of outcome, though in one a search found only a part of the path. Their r²SCAN+rVV10 barriers and other energies differed by a mean 0.018 eV (under 2%), and by at most 0.05 eV but for two reaction energies (0.13 and 0.28 eV), whose searches probably found different products. The other 2 weren't compared.", "In a random 44 steps with a whole barrier, a harder search from another seed moved that by a mean 0.04 eV (3%), and lowered no highest saddle by over 0.05 eV, but in two it found only a barrier 0.3 or 0.5 eV (5 or 48%) higher. Of eight with a partial or stray path, it lowered one by 1.05 eV (75% of those barriers' mean). Of 11 with no barrier, it gave a saddle in one. ", "Energies are electronic ones, extrapolated to no smearing, with no zero-point, thermal or entropy terms and no spin–orbit coupling. They hold for this slab and coverage, and the slab's size wasn't varied for this case."], "doubts": ["Some of these results are doubtful; see the notes after them."], "reacting_bonds": {"mechanism_searched": "The molecule's F goes to Mg. Its H goes to OH, which leaves as H₂O. The proton goes by way of a second HF, which takes it and gives up one of its own.", "site_and_mechanism": "over two atoms that aren't bonded", "bonds_to_form": ["Mg73–F109", "F111–H110", "O94–H112"], "bonds_to_break": ["F109–H110", "F111–H112"], "bonds_free_to_break_or_stay": ["O94–Mg79", "O94–Mg82", "O94–Mg83"]}, "outcome": "No saddle was found. The atoms were dragged into the product's bonding, and fell out of it when they were let go. So as far as it was followed, the step needs only the rise to the products apart. The rest of the way to the gas wasn't calculated.", "values": [{"quantity": "rise with no saddle", "definition": "The energy of the products apart less that of the path's start. r²SCAN+rVV10 found no saddle on the way. The other methods didn't test for one.", "eV": null, "withheld_because": ["The surface after the step isn't the equation's product, since Mg73–F109 parted again as it relaxed."]}, {"quantity": "reaction energy", "definition": "The energy of the products apart less that of the reactants apart. It's negative where the step releases energy. The surface after was relaxed from this path's end, and may not be in its lowest form.", "eV": null, "withheld_because": ["The surface after the step isn't the equation's product, since Mg73–F109 parted again as it relaxed."]}, {"quantity": "reaction energy to the lowest product found", "definition": "The same equation's energy, to the lowest product of a separate search over sites and conformers, which a learned potential proposed and DFT relaxed. No path to that product was calculated. This case's series take this value. Its route or site: over two bonded atoms. In it Mg73 is bonded to F109, O88, O85, O61, O64 and O65; Mg82 is bonded to F109, O94, O93, O61, O72 and O70; Mg84 is bonded to F109, O92, O87, O72, O64 and O63; F109 is bonded to Mg73, Mg82 and Mg84.", "eV": {"r²SCAN+rVV10": -0.94, "HSE06-D3(BJ)": -0.88, "rev-vdW-DF2": -0.92, "RPBE": -1.05}, "agreement": "The slab's 3 methods with dispersion agree on the sign, and span 0.06 eV, or 6% of r²SCAN+rVV10's value. RPBE, without dispersion, has the same sign as r²SCAN+rVV10."}], "states": {"about": "All of these are r²SCAN+rVV10's, unless a key names another method. An atom's number is its place in the cell, and a bonded neighbour is any atom within about 1.3 times the sum of the covalent radii, which at a saddle can be a mere contact. Energies count from the surface before the step, with any arriving gas far away. Stiff vibrations are the harmonic ones above 1300 cm⁻¹, of the atoms around the reacting bonds alone. A slab's gap and edges are those of the whole thin slab at its k-points, surface states and underside included, so they aren't the material's own. Where a molecule has no bound empty level, its LUMO is a state of its box. The dipole is the whole cell's, and is positive where its positive end is on top. Bader's charges are from VASP's smooth valence density, in basins that critic2 found, and in tests lay up to 0.23 e from those of our DFT code (about 6% of Si's, and 10% of H's). ", "in_order": [{"state": "the surface before the step", "is": "a minimum", "lengths_Å": {"O94–Mg79": 2.01, "O94–Mg82": 2.01, "O94–Mg83": 2.01}, "stiff_vibrations_per_cm": [3910], "bonded_neighbours_Å": {"Mg73": "O88 2.01, O96 2.01, O85 2.01, O61 2.10, O64 2.10, O65 2.10", "Mg79": "O91 2.01, O90 2.01, O94 2.01, O70 2.10, O67 2.10, O71 2.10", "Mg82": "O94 2.01, O93 2.01, O96 2.01, O61 2.10, O70 2.10, O72 2.10", "Mg83": "O95 2.01, O94 2.01, O85 2.01, O62 2.10, O61 2.10, O71 2.10", "O94": "H106 0.95, Mg82 2.01, Mg83 2.01, Mg79 2.01"}, "bader_charges_e": {"Mg73": 1.67, "Mg79": 1.67, "Mg82": 1.67, "Mg83": 1.67, "O94": -1.46}, "gap_eV": {"r²SCAN+rVV10": 3.23, "HSE06-D3(BJ)": 3.84}, "band_edges_from_the_vacuum_eV": {"r²SCAN+rVV10": {"highest_filled": -3.81, "lowest_empty": -0.59}, "HSE06-D3(BJ)": {"highest_filled": -4.51, "lowest_empty": -0.67}}, "dipole_e_Å": 0.02}, {"state": "the first arriving gas", "is": "a molecule of HF", "lengths_Å": {"F109–H110": 0.92}, "stiff_vibrations_per_cm": [4055], "bonded_neighbours_Å": {"F109": "H110 0.92", "H110": "F109 0.92"}, "bader_charges_e": {"F109": -0.77, "H110": 0.77}, "homo_lumo_gap_eV": {"r²SCAN+rVV10": 9.72, "HSE06-D3(BJ)": 10.73}}, {"state": "the second arriving gas", "is": "a molecule of HF", "lengths_Å": {"F111–H112": 0.92}, "stiff_vibrations_per_cm": [4055], "bonded_neighbours_Å": {"F111": "H112 0.92", "H112": "F111 0.92"}, "bader_charges_e": {"F111": -0.77, "H112": 0.77}, "homo_lumo_gap_eV": {"r²SCAN+rVV10": 9.72, "HSE06-D3(BJ)": 10.73}}, {"state": "the path's start", "is": "a minimum", "energy_eV": -1.7, "lengths_Å": {"Mg73–F109": 3.57, "F111–H110": 1.32, "O94–H112": 1.06, "F109–H110": 1.02, "F111–H112": 1.36, "O94–Mg79": 2.33, "O94–Mg82": 2.27, "O94–Mg83": 2.16}, "stiff_vibrations_per_cm": [1651, 2047, 2461, 3491], "bonded_neighbours_Å": {"Mg73": "O85 2.00, O96 2.01, O88 2.03, O65 2.10, O64 2.11, O61 2.13", "Mg79": "O90 1.98, O91 2.01, O67 2.01, O70 2.03, O71 2.06, O94 2.33", "Mg82": "O96 1.97, O93 1.99, O72 2.08, O61 2.08, O70 2.08, O94 2.27", "Mg83": "O85 1.99, O95 2.01, O62 2.05, O61 2.08, O71 2.09, O94 2.16", "O94": "H106 0.98, H112 1.06, Mg83 2.16, Mg82 2.27, Mg79 2.33", "F109": "H110 1.02", "H110": "F109 1.02", "F111": "none", "H112": "O94 1.06"}, "bader_charges_e": {"Mg73": 1.67, "Mg79": 1.67, "Mg82": 1.67, "Mg83": 1.67, "O94": -1.43, "F109": -0.82, "H110": 0.76, "F111": -0.8, "H112": 0.7, "sum over the atoms from the gas": -0.16}, "gap_eV": {"r²SCAN+rVV10": 3.27, "HSE06-D3(BJ)": 3.79}, "dipole_e_Å": -1.04}, {"state": "the path's end", "is": "no minimum, but the point to which the atoms were dragged", "energy_eV": -0.51, "lengths_Å": {"Mg73–F109": 2.52, "F111–H110": 0.94, "O94–H112": 0.97, "F109–H110": 1.89, "F111–H112": 2.08, "O94–Mg79": 2.3, "O94–Mg82": 2.44, "O94–Mg83": 2.21}}, {"state": "the surface after the step", "is": "a minimum", "lengths_Å": {"Mg73–F109": 2.99}, "bonded_neighbours_Å": {"Mg73": "O88 2.02, O85 2.02, O96 2.02, O64 2.10, O65 2.10, O61 2.13", "Mg79": "O91 1.97, O90 1.97, O67 1.98, O71 2.05, O70 2.05", "Mg82": "O96 1.95, O93 1.98, O72 1.99, O61 2.07, O70 2.08", "Mg83": "O85 1.94, O95 1.98, O62 1.99, O61 2.07, O71 2.08", "F109": "none"}, "bader_charges_e": {"Mg73": 1.66, "Mg79": 1.65, "Mg82": 1.66, "Mg83": 1.66, "F109": -0.84}, "gap_eV": {"r²SCAN+rVV10": 3.25, "HSE06-D3(BJ)": 3.79}, "band_edges_from_the_vacuum_eV": {"r²SCAN+rVV10": {"highest_filled": -6.09, "lowest_empty": -2.84}, "HSE06-D3(BJ)": {"highest_filled": -6.87, "lowest_empty": -3.08}}, "dipole_e_Å": -1.15}, {"state": "the first leaving gas", "is": "a molecule of HF", "lengths_Å": {"F111–H110": 0.92}, "stiff_vibrations_per_cm": [4061], "bonded_neighbours_Å": {"H110": "F111 0.92", "F111": "H110 0.92"}, "bader_charges_e": {"H110": 0.77, "F111": -0.77}, "homo_lumo_gap_eV": {"r²SCAN+rVV10": 9.72, "HSE06-D3(BJ)": 10.73}}, {"state": "the second leaving gas", "is": "a molecule of H₂O", "lengths_Å": {"O94–H112": 0.96}, "stiff_vibrations_per_cm": [1637, 3780, 3884], "bonded_neighbours_Å": {"O94": "H106 0.96, H112 0.96", "H112": "O94 0.96"}, "bader_charges_e": {"O94": -1.23, "H112": 0.62}, "homo_lumo_gap_eV": {"r²SCAN+rVV10": 7.2, "HSE06-D3(BJ)": 7.96}}]}, "structures": {"about": "Positions in Å of the reacting groups and the atoms that hold them, with the vacuum along +z. The minima and saddles are r²SCAN+rVV10's. The slab is periodic in its plane, so two bonded atoms may be printed a cell apart.", "the path's start": "O61 -2.59 4.45 11.66; O62 -2.56 7.42 11.63; O64 0.00 2.96 11.63; O65 0.00 5.93 11.64; O67 -7.72 4.45 11.64; O70 -5.13 2.98 11.67; O71 -5.14 5.91 11.69; O72 -2.57 1.48 11.64; Mg73 -0.84 4.45 12.86; Mg79 -6.06 4.41 12.77; Mg82 -3.41 2.95 12.85; Mg83 -3.38 5.97 12.83; O85 -1.70 5.93 13.90; O88 0.88 4.45 13.94; O90 -6.83 2.98 13.91; O91 -6.74 5.87 13.97; O93 -4.28 1.52 13.93; O94 -4.24 4.56 14.22; O95 -4.27 7.40 13.93; O96 -1.74 2.98 13.89; H106 -4.98 5.12 14.54; F109 -0.69 3.82 16.37; H110 -1.62 4.25 16.35; F111 -2.82 4.77 16.16; H112 -3.58 4.56 15.05", "the surface after the step": "O61 -2.61 4.45 11.65; O62 -2.56 7.43 11.62; O64 -0.01 2.96 11.62; O65 -0.01 5.94 11.62; O67 -7.73 4.45 11.62; O70 -5.12 3.00 11.70; O71 -5.12 5.90 11.70; O72 -2.56 1.46 11.62; Mg73 -0.85 4.45 12.84; Mg79 -6.11 4.45 12.76; Mg82 -3.34 2.87 12.78; Mg83 -3.34 6.02 12.78; O85 -1.77 5.90 13.91; O88 0.86 4.45 13.92; O90 -6.80 3.01 13.92; O91 -6.80 5.88 13.92; O93 -4.27 1.55 13.92; O95 -4.27 7.34 13.92; O96 -1.77 3.00 13.91; F109 -0.85 4.45 15.83"}, "notes_on_the_results": {"doubts": ["The path's start is a minimum at -1.70 eV in r²SCAN+rVV10, in which F111–H112 parted already. No saddle was located for that, and the path covers only the way on from there."]}, "run_times": ["search for the step's paths with the learned potential PET-MAD and D3(BJ), 2 runs (112 atoms): 4,361 to 5,985 s each on 16 vCPUs (AMD EPYC).", "starts for a second search with the learned potential PET-MAD and D3(BJ), 2 runs (112 atoms): 293 to 359 s each on 8 vCPUs (AMD EPYC).", "searches for saddles and their ends with a learned potential, and not DFT, 2 runs (112 atoms): 70 to 152 s each on one shared H100.", "r²SCAN+rVV10 relaxation in VASP, with the learned potential PET-MAD choosing the steps, 10 runs (107 to 112 atoms): 172 to 501 s each on 32 vCPUs (AMD EPYC, Intel Xeon).", "r²SCAN+rVV10 single point in VASP, after a rough start in RPBE, 12 runs (107 to 112 atoms): 160 to 370 s each on 32 vCPUs (AMD EPYC, Intel Xeon).", "r²SCAN+rVV10 relaxation of a molecule in VASP, with the learned potential PET-MAD choosing the steps, 5 runs (2 to 3 atoms): 62 to 112 s each on 8 vCPUs (AMD EPYC).", "r²SCAN+rVV10 single point of a molecule in VASP, after a rough start in RPBE, 5 runs (2 to 3 atoms): 89 to 96 s each on 8 vCPUs (AMD EPYC).", "r²SCAN+rVV10 search for saddles and their ends in VASP, with the learned potential PET-MAD choosing the steps, 2 runs (112 atoms): 4,860 to 6,079 s each on 32 vCPUs (AMD EPYC).", "search for the lowest product with the learned potential PET-MAD and D3(BJ), 2 runs (110 to 112 atoms): 222 to 238 s each on 16 vCPUs (AMD EPYC).", "first guesses at the step's saddles with the learned potential PET-MAD and D3(BJ) (110 atoms): 263 s on 16 vCPUs (AMD EPYC).", "relaxations with a learned potential, and not DFT (107 atoms): 15 s on one shared H100.", "checks of the proposed structures with the learned potential PET-MAD and D3(BJ) (110 atoms): 28 s on 8 vCPUs (AMD EPYC).", "relaxations with the learned potential PET-MAD and D3(BJ) (107 atoms): 33 s on 8 vCPUs (AMD EPYC).", "rev-vdW-DF2 single point of a molecule in VASP, after a rough start in RPBE, 5 runs (2 to 3 atoms): 28 to 54 s each on 8 vCPUs (AMD EPYC, Intel Xeon).", "RPBE single point of a molecule in VASP, after a rough start in RPBE, 5 runs (2 to 3 atoms): 17 to 27 s each on 8 vCPUs (AMD EPYC).", "HSE06-D3(BJ) single point of a molecule in VASP, after a rough start in RPBE, 5 runs (2 to 3 atoms): 27 to 42 s each on 8 vCPUs (AMD EPYC, Intel Xeon).", "rev-vdW-DF2 single point in VASP, after a rough start in RPBE, 5 runs (107 to 112 atoms): 120 to 228 s each on 16 vCPUs (AMD EPYC, Intel Xeon).", "RPBE single point in VASP, after a rough start in RPBE, 5 runs (107 to 112 atoms): 132 to 195 s each on 16 vCPUs (AMD EPYC, Intel Xeon).", "HSE06-D3(BJ) single point in VASP, after a rough start in RPBE, 5 runs (107 to 112 atoms): 164 to 551 s each on 32 vCPUs (AMD EPYC, Intel Xeon).", "r²SCAN+rVV10 force constants by finite differences in VASP, 6 runs (107 to 112 atoms): 1,536 to 3,210 s each on 32 vCPUs (AMD EPYC, Intel Xeon).", "r²SCAN+rVV10 force constants by finite differences in VASP, 5 runs (2 to 3 atoms): 258 to 367 s each on 8 vCPUs (AMD EPYC, Intel Xeon)."]}